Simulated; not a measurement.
{"formula": "ErPO4", "space_group": "I4_1/amd", "property": "the optical frequencies, with the atoms that move in each", "method": {"name": "lattice dynamics at Γ, starting from the crystal as relaxed in r²SCAN+D4", "program": "our DFT code", "run_in": "r²SCAN+D4", "as_run": ["Our DFT code calculated the vibrations at Γ from displacements in r²SCAN+D4, for the relaxed crystal."], "in_general": "The harmonic frequencies at the zone centre of the primitive cell are calculated in the ground state's own method and magnetic order, for a metal or an insulator. They leave out the longitudinal shift, anharmonicity and the rest of the zone, so they can't show that a crystal is stable. Against 15 or more crystals' measurements, r²SCAN's and HSE06's highest frequency was typically 2 or 3% off, more if soft. Our DFT code gives the force constants, or VASP the forces on displaced atoms, from which our own scripts take them. The scripts impose the crystal's symmetry and the acoustic sum rule, and find the modes.", "caveats": ["Our PAW files hold the 4f electrons of Er in the core, as those of a trivalent ion, so its 4f moments and levels are left out unless a method treats that shell by name."]}, "notes": ["Our DFT code calculated the vibrations at Γ from displacements in r²SCAN+D4, for the relaxed crystal."], "values": {"lowest_optical_vibration_at_Γ_in_cm⁻¹": 115, "highest_vibration_at_Γ_without_the_longitudinal_shift_in_cm⁻¹": 1072}, "structure": {"origin_choice": 2, "cell": {"a": 6.815, "c": 5.963}, "sites": [["Er", "4a", 0, 0.75, 0.125], ["P", "4b", 0, 0.25, 0.375], ["O", "16h", 0, 0.0737, 0.2137]], "relaxed_in": "r²SCAN+D4", "starting_structure": "a measured one from the Crystallography Open Database"}, "notes_on_the_results": {"notes": ["Optical vibrations at Γ in cm⁻¹, each with the element that has the largest share of its kinetic energy: 115 (100% O), 135 (×2, 77% Er), 144 (95% Er), 187 (×2, 76% O), 206 (×2, 49% O), 239 (100% O), 270 (55% O), 307 (×2, 72% O), 315 (66% O), 327 (100% O), 344 (×2, 96% O), 419 (100% O), 487 (100% O), 514 (×2, 71% O), 562 (100% O), 577 (×2, 78% O), 634 (65% O), 659 (70% O), 994 (100% O), 998 (×2, 59% O), 1009 (100% O), 1030 (×2, 60% O), 1070 (56% O), 1072 (61% O). In a polar crystal these are the transverse frequencies.", "Each element's frequency in cm⁻¹, if one of its atoms moved in every primitive cell, all in step, with the other atoms held, as a root mean square over sites and directions: Er 157, P 739 and O 603. The root mean square of all the frequencies at Γ, with the three acoustic ones as zero, is 581 cm⁻¹."]}, "run_times": {"this_calculation": ["Our DFT code, r²SCAN+D4 finite-difference Γ-point phonons with their ground state (12 atoms, 4×4×4 k-mesh): 46 s on 16 vCPUs (Intel Xeon)."]}}